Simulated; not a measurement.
{"title": "Diffusion of Li through HfB₂, by Hf vacancies", "series": ["Guests in HfB₂, on the Hf site", "Li in conducting borides, oxides and phosphides, on a metal's site"], "method": "Plane-wave PAW DFT in our DFT code, in a neutral periodic cell of the ideal crystal, of fixed size, at 0 K, with no zero-point energy or spin–orbit coupling. The learned potential PET-OMat-S 1.0 proposed starting structures, and gives none of the values. r²SCAN relaxed them with quicker settings: a 2×2×2 k-mesh, a smearing of 0.2 eV, coarser grids, larger cores for a host's late metals, and plane waves that fade out around 390 eV. r²SCAN's energies are single points at those structures, on a 5×5×5 mesh (interpolated from a coarser one) with that cutoff at 390 eV and a search for lower electronic and magnetic states, and are extrapolated from a smearing of 0.1 eV to none. PBEsol, RPBE and optB86b-vdW gave single points on the coarse mesh, with spin only where r²SCAN has moments and with those structures stretched to each one's own lattice, and take r²SCAN's correction for the mesh.", "search": "The potential found 7 forms and tried 38 paths between them. r²SCAN then made 8 relaxations, screened the saddles that could matter by single points, and made 3 climbing-image elastic bands, from bent starts. No saddle's vibrations were calculated. The search allows one vacancy, within 5.7 Å of the guest, and at most one host atom on a wrong site, so it leaves out clusters of vacancies. This is diffusion through the perfect lattice, while in a real film grain boundaries are often much faster.", "definitions": "The migration barrier is the highest saddle of the lowest path found on which the guest can travel without end, over the defect's lowest form. The pair has to travel as a whole, so the vacancy must also get round the guest, or leave it and come back. A binding energy is positive where the two attract. The activation energies are the highest saddle over the lone guest on its site, with and without the cost of making the vacancy, and hold at low temperature while few guests are paired. But where a vacancy costs less than the binding energy, most guests on these sites are paired in equilibrium, so the one with equilibrium vacancies counts from the pair, and equals the migration barrier. Clusters aren't allowed for. A guest that prefers another sort of site has to pay that difference too. A removed host atom goes to a reservoir at either of two limits. Each is where the host meets that pure element (hexagonal close-packed Hf; α-rhombohedral B) or, if that comes first, where the other element's vacancies cost nothing. Each method has its own limits, which are named as in r²SCAN. These are outer bounds, which ignore antisites, the host's other compounds and any that the guest would form. A relaxation volume is by how much the defect would swell the crystal at a fixed shape (which the bulk modulus also assumes), and directions are on the conventional cell's three axes.", "known_errors": "Against measurements, the main method's activation energies with equilibrium vacancies, taken at a pure element's chemical potential or midway between the two and not at these records' narrower limits, were 51% off on average (2.25 eV, and at worst 101% too high, for Mo in MoSi₂) for 10 cases in TiC, ZrC, NbC, NiAl, MoSi₂, TiSi₂, CoSi₂ and TiN, and 9 were too high. That misses our mark for the values. The other functionals erred alike. The cell's size and the search's limits explain a part. The rest, which wasn't tested, is probably that real samples are off stoichiometry, and diffuse by clusters of defects or along boundaries. So diffusion in a real film may be many decades faster. The barrier wasn't checked apart from the other terms. In tests, a final mesh 1.6 times as dense moved 9 barriers by 0.01 eV on average (0.4% of their size, and 0.03 eV at most), and 21 vacancies' formation energies by 0.03 eV on average (1.4% of their size, and 0.13 eV at most). Cells of twice the size moved 14 barriers by 0.09 eV on average (3.0% of their size, and 0.39 eV at most), and 12 vacancies' formation energies by 0.07 eV on average (2.3% of their size, and 0.29 eV at most). VASP in our DFT code's place moved 7 barriers by 0.01 eV on average (0.3% of their size, and 0.02 eV at most), and 4 vacancies' formation energies by 0.01 eV on average (0.3% of their size, and 0.02 eV at most). The search can miss a lower path or form. Of 53 routes that a test searched again, twice as hard and with other potentials, 4 ended with a saddle or a resting form over 0.1 eV lower, and 2 with one that much higher, by up to 23% of the barrier. Binding energies are less sure in proportion. The denser mesh moved 7 of them by 0.03 eV on average (9% of their size, and 0.06 eV at most), and the larger cells moved 10 by 0.04 eV (10%, and 0.14 eV at most).", "doubts": ["Some of these results are doubtful; see the notes after them."], "host": {"name": "HfB₂", "structure": "AlB₂ type", "space_group": "P6/mmm (191)", "r²SCAN lattice constants, Å": [3.137, 3.137, 3.479], "r²SCAN bulk modulus, GPa": 258, "supercell": "192 sites, at least 12.55 Å from their images", "formation energy, eV per atom": {"r²SCAN": -1.07, "PBEsol": -1.08, "RPBE": -0.98, "optB86b-vdW": -1.04}, "r²SCAN mean Bader charges, e": {"Hf": 1.7, "B": -0.85}, "r²SCAN chemical potentials, in eV from the pure elements'": {"Hf-rich": {"Hf": 0.0, "B": -1.6}, "B-rich": {"Hf": -3.21, "B": 0.0}}}, "values": {"migration barrier, eV": {"r²SCAN": 4.92, "PBEsol": 5.03, "RPBE": 4.72, "optB86b-vdW": 4.86}, "vacancy's formation energy, eV": {"against pure Hf": {"r²SCAN": 4.62, "PBEsol": 5.1, "RPBE": 4.33, "optB86b-vdW": 4.76}, "Hf-rich": {"r²SCAN": 4.62, "PBEsol": 5.1, "RPBE": 4.33, "optB86b-vdW": 4.76}, "B-rich": {"r²SCAN": 1.41, "PBEsol": 1.86, "RPBE": 1.39, "optB86b-vdW": 1.63}}, "activation energy with equilibrium vacancies, eV": {"Hf-rich": {"r²SCAN": 10.14, "PBEsol": 10.69, "RPBE": 9.55, "optB86b-vdW": 10.14}, "B-rich": {"r²SCAN": 6.93, "PBEsol": 7.45, "RPBE": 6.61, "optB86b-vdW": 7.02}}, "binding energy of the lowest pair, eV": {"r²SCAN": -0.59, "PBEsol": -0.57, "RPBE": -0.5, "optB86b-vdW": -0.52}, "activation energy at a fixed concentration of vacancies, eV": {"r²SCAN": 5.51, "PBEsol": 5.59, "RPBE": 5.22, "optB86b-vdW": 5.38}, "r²SCAN binding energy of a pair 5.43 Å apart, eV": -0.59, "the path's highest hop that moves the guest": {"in which": "the guest moves 3.02 Å", "its top over the lowest pair, eV": {"r²SCAN": 1.48, "PBEsol": 1.47, "RPBE": 1.4, "optB86b-vdW": 1.45}}, "directions": "That barrier is for travel within the (0 0 1) plane or any equivalent. A vacancy that goes further than 5.7 Å from the guest wasn't tried, and might open more directions at that barrier.", "migration barrier in all three dimensions (an upper bound), eV": {"r²SCAN": 8.91, "PBEsol": 8.98, "RPBE": 8.42, "optB86b-vdW": 8.76}, "agreement": "r²SCAN, PBEsol, RPBE and optB86b-vdW put the migration barrier from 4.72 to 5.03 eV, a spread of 6% of r²SCAN's value."}, "rates": {"about": "Each is log₁₀ of a rate in s⁻¹, as ν exp(−E/kT) with that functional's energy. ν is 3.7 THz, the frequency in a sine-shaped well of the limiting hop's r²SCAN height, length and mass. That leaves out the entropy and the number of equivalent hops, which can add two or more decades, and an error of 0.1 eV is 0.75 decades at 400 °C.", "one pair's passages over the highest saddle": {"100 °C": {"r²SCAN": -53.9, "PBEsol": -55.3, "RPBE": -51.2, "optB86b-vdW": -53.1}, "400 °C": {"r²SCAN": -24.3, "PBEsol": -25.1, "RPBE": -22.8, "optB86b-vdW": -23.8}, "800 °C": {"r²SCAN": -10.5, "PBEsol": -11.0, "RPBE": -9.6, "optB86b-vdW": -10.3}}}, "the lowest form, in r²SCAN": {"form": "The guest is on a site of Hf, 0.01 Å from its centre. Empty site: Hf (5.4 Å from the guest).", "guest's nearest atoms' distances, Å": {"B": [2.48, 2.48, 2.48, 2.48, 2.49, 2.49, 2.49, 2.49, 2.5, 2.5, 2.5, 2.5], "Hf": [3.11, 3.12, 3.12, 3.13, 3.13, 3.13]}, "guest's Bader charge, e": 0.88, "guest's Bader volume, Å³": 3.0, "guest's moment, μB": 0.0, "relaxation volume, Å³": -4.8, "atoms around the guest (x y z from it, Å)": "B -1.54 0.89 -1.72; B -1.54 0.89 1.72; B 0.00 -1.79 -1.72; B 0.00 -1.79 1.72; B 0.01 1.80 -1.72; B 0.01 1.80 1.72; B 1.57 -0.89 -1.72; B 1.57 -0.89 1.72; B 1.57 0.90 -1.72; B 1.57 0.90 1.72; B -1.55 -0.90 1.74; B -1.56 -0.90 -1.74; Hf -1.54 2.70 0.00; Hf 1.57 -2.69 0.00; Hf -3.12 -0.02 0.00; Hf -1.57 -2.70 0.00; Hf 1.57 2.71 0.00; Hf 3.13 0.00 0.00; Hf 0.01 0.01 -3.49; Hf 0.01 0.01 3.49"}, "the highest saddle, in r²SCAN": {"on a hop in which": "an atom of Hf moves 3.06 Å", "that atom's nearest atoms' distances, Å": {"B": [2.14, 2.14, 2.37, 2.38, 2.61, 2.61, 2.61, 2.61], "Li": [2.57]}, "guest's nearest atoms' distances, Å": {"B": [2.23, 2.25, 2.36, 2.37, 2.38, 2.38, 2.66, 2.67, 2.68, 2.68], "Hf": [2.57, 2.78, 2.78]}, "guest's Bader charge, e": 0.85, "guest's Bader volume, Å³": 2.8, "guest's moment, μB": 0.0, "relaxation volume, Å³": 0.0, "atoms around the guest (x y z from it, Å)": "B 0.01 1.40 1.74; B 0.01 1.40 -1.76; B -1.53 0.48 1.73; B 1.54 0.48 1.74; B -1.53 0.48 -1.75; B 1.54 0.48 -1.75; Hf 0.01 -2.57 -0.01; B -1.51 -1.35 1.73; B 1.52 -1.35 1.73; B -1.51 -1.35 -1.75; B 1.52 -1.35 -1.75; Hf -1.56 2.30 -0.01; Hf 1.57 2.30 -0.01; B 0.00 -2.23 2.10; Hf -3.03 -0.47 -0.01; B 0.00 -2.23 -2.12; Hf 3.04 -0.48 -0.01"}, "path": {"about": "Energies here are r²SCAN's with the quicker settings, over form A, which is the lowest with the final ones. These hops can be repeated without end, and each round advances the guest by 1.57 Å along [0 1 0] on average.", "forms": {"A": {"energy, eV": 0.0, "form": "The guest is on a site of Hf, 0.01 Å from its centre. Empty site: Hf (5.4 Å from the guest)."}, "B": {"energy, eV": 0.2, "form": "The guest is on a site of Hf, 0.06 Å from its centre. Empty site: Hf (3.1 Å from the guest)."}}, "hops": [{"from": "B", "to": "B", "in which": "an atom of Hf moves 3.06 Å", "top, eV": 4.89}, {"from": "B", "to": "B", "in which": "the guest moves 3.02 Å", "top, eV": 1.44}]}, "notes_on_the_results": {"doubts": ["In r²SCAN the guest and a vacancy on the Hf sites still repel by 0.59 eV when 5.43 Å apart. If that comes from the cell's size, that site's solution, binding and activation energies are off by up to as much."]}, "run_times": ["r²SCAN relaxation of the perfect supercell, in our DFT code (192 atoms): 156 s on 16 vCPUs (AMD EPYC).", "r²SCAN single points at the full cutoff, on the fine mesh with a search for lower electronic states, and on the coarse mesh, in our DFT code, 2 runs (191 to 192 atoms): 618 to 820 s each on 32 vCPUs (AMD EPYC, Intel Xeon).", "single points in PBEsol, RPBE, optB86b-vdW, in our DFT code, 2 runs (191 to 192 atoms): 311 to 330 s each on 8 vCPUs (AMD EPYC).", "relaxations of a reference crystal or molecule in each functional, in our DFT code, 8 runs (2 to 36 atoms): 8 to 49 s each on 8 vCPUs (AMD EPYC).", "a search for forms and paths with the learned potential PET-OMat-S 1.0, which only proposes structures (191 atoms): 966 s on 8 vCPUs (AMD EPYC).", "a stretch of the search for the lowest path, which is many r²SCAN relaxations and elastic bands, in our DFT code (191 atoms): 106 s on one H100.", "r²SCAN single points at the full cutoff, on the fine mesh with a search for lower electronic states, and on the coarse mesh, in our DFT code, 6 runs (191 to 192 atoms): 41 to 48 s each on one H100.", "single points in PBEsol, RPBE, optB86b-vdW, in our DFT code, 2 runs (191 to 192 atoms): 13 to 34 s each on one H100.", "a search for single sites' forms with the learned potential PET-OMat-S 1.0, which only proposes structures, 2 runs (191 to 192 atoms): 122 to 1,089 s each on 4 vCPUs (AMD EPYC, Intel Xeon).", "r²SCAN relaxations of one site, in our DFT code, 2 runs (191 to 192 atoms): 166 to 257 s each on 8 vCPUs (AMD EPYC, Intel Xeon 6975P-C)."]}